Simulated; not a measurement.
{"material": "SrZrO₃/KTaO₃ on KTaO₃(001)", "family": "junctions of perovskite oxides", "design": {"substrate": "KTaO3", "face": "001", "first": "SrZrO3", "second": "KTaO3"}, "junction": "SrZrO₃/KTaO₃ on KTaO₃(001)", "structure": "perovskite", "substrate": "KTaO₃", "face": "(001)", "method": {"program": "dft", "version": "0.2.0 for most permittivities and relaxations of superlattices", "settings": "PAW at 520 eV. Each layer is relaxed in r²SCAN as a strained bulk crystal. Its band edges are those of a dielectric-dependent hybrid, which is PBE0 with its share of exact exchange set once to the inverse of the layer's electronic permittivity in r²SCAN. r²SCAN adds the shifts from a finer k-mesh and from spin–orbit coupling. The potentials at the atoms of an r²SCAN superlattice line up the two layers, whose middles are held while the interfaces relax, and the barriers are the mean of its two interfaces'."}, "check_against_measurements": {"summary": "The barrier for holes was compared with five measured junctions (Schafranek et al., 2011; Treske et al., 2015; Baniecki et al., 2017; Kim et al., 2019; Hoffmann et al., 2026), which are too few for a verdict. Two of the five are photoemission values that their authors think 0.3 and 0.4 eV too small, and two more junctions were left out since laboratories disagree. Its mean error was 0.58 eV in a value, more than the measured values' mean size of 0.34 eV, and 0.43 eV in a change between two junctions, which beats predicting no change (0.73 eV) only through one of the five. Two barriers calculated as 1.1 eV were measured as 0.16 and 0.30 eV, and one calculated as −0.54 eV as 0.15 eV. HSE06, which hadn't been chosen beforehand, did better on the same five, with 0.37 eV in a value and 0.16 eV in a change. The barrier for electrons did worse than predicting no change, with a mean error of 1.2 eV on six junctions, whose values were derived from valence offsets and gaps, or from tunnelling fits that their authors call underestimates (Kim et al., 2017 and 2019; Cho et al., 2021). Alloys and the gaps are unchecked.", "properties": {"barrier for holes": {"bar": "missed, with too few cases, an error in a change of 0.43 eV, against a bar of 0.35 and 0.73 for predicting no change, and an error in a value of 0.58 eV, against a bar of 0.17", "least_change_taken_as_resolved": "0.75 eV"}}, "failed": {"barrier for electrons": "an error in a change of 0.83 eV, against a bar of 0.13 and 0.27 for predicting no change"}}, "warnings": "An alloy is one small ordered cell, the interfaces are undoped, and the atoms don't vibrate. Whether a layer could be grown, or would relax its strain, separate or take another structure, is untested. Each bulk layer keeps a centre of inversion, so a ferroelectric is calculated unpolarised. The superlattice's free planes can polarise. In five junctions with a titanate, barring their moves in the plane changed the r²SCAN line-up by up to 0.05 eV. Relaxed in the DFT code's r²SCAN, eleven alloys' lattice constants lay from 0.1% below to 0.8% above the interpolated ones, so an alloy's strains can be out by that much. Two B cations in equal amounts are in rock-salt order, whose gap may be far from a random alloy's. The layers share an AO plane at one interface and a BO₂ plane at the other, and the barriers are the mean of the two. Those planes leave no charge even where the cations' valences differ, so any electron gas is left out.", "definitions": "The barrier for electrons is the second layer's conduction edge less the first's, and that for holes is the first's valence edge less the second's. Of the four methods, the last is the result, and the only one that the check against measurements speaks of. The substrate only sets the lattice in the plane. Strain is positive under tension, against a lattice that in an alloy is interpolated linearly between calculated ones.", "barriers_from_the_first_layer_into_the_second_eV": {"r²SCAN": {"electrons": -1.67, "holes": 0.001}, "HSE06": {"electrons": -1.7, "holes": -0.067}, "dielectric-dependent hybrid": {"electrons": -1.784, "holes": -0.236}, "that hybrid with spin–orbit coupling": {"electrons": -1.91, "holes": -0.212}}, "calculated_alignment": "straddling (type I)", "layers": [{"material": "SrZrO₃", "is_an_ordered_model_of_an_alloy": false, "strains_along_the_cell_vectors_in_the_plane_percent": [-2.91, -2.91], "principal_strains_in_the_plane_percent": [-2.91, -2.91], "strain_along_the_growth_percent": 2.93, "mean_bonds_A": {"Zr–O": 2.08}, "mean_B_O_B_angles_degrees": {"in the plane": 150.8, "across the plane": 175.5}, "electronic_permittivity_r2scan": 4.27, "share_of_exact_exchange": 0.234, "orbitals_of_the_edges_r2scan": {"valence": {"O 2p": 0.988, "Zr 4p": 0.011}, "conduction": {"O 2p": 0.037, "Zr 4d": 0.96}}, "gap_eV": {"r²SCAN": 4.294, "HSE06": 5.346, "dielectric-dependent hybrid": 5.942, "that hybrid with spin–orbit coupling": 5.897}, "structure_before_relaxing_A": {"symbols": ["O", "O", "O", "O", "O", "O", "O", "O", "O", "O", "O", "O", "Zr", "Zr", "Zr", "Zr", "Sr", "Sr", "Sr", "Sr"], "cell": [[5.643, 0.0, 0.0], [0.0, 5.643, 0.0], [0.0, 0.0, 8.366834]], "positions": [[1.269675, 1.551825, -0.209156], [4.091175, 1.269675, 0.209156], [1.551825, 4.373325, -0.209156], [4.373325, 4.091175, 0.209156], [0.28217, 0.0, 2.091708], [2.53933, 2.8215, 2.091708], [1.551825, 1.269675, 4.392573], [4.373325, 1.551825, 3.974261], [1.269675, 4.091175, 4.392573], [4.091175, 4.373325, 3.974261], [-0.28217, 0.0, 6.275125], [3.10367, 2.8215, 6.275125], [0.0, 0.0, 0.0], [2.8215, 2.8215, 0.0], [0.0, 0.0, 4.183417], [2.8215, 2.8215, 4.183417], [2.8215, 0.0, 2.091708], [0.0, 2.8215, 2.091708], [2.8215, 0.0, 6.275125], [0.0, 2.8215, 6.275125]]}, "structure_after_relaxing_A": {"symbols": ["O", "O", "O", "O", "O", "O", "O", "O", "O", "O", "O", "O", "Zr", "Zr", "Zr", "Zr", "Sr", "Sr", "Sr", "Sr"], "cell": [[5.643, 0.0, 0.0], [0.0, 5.643, 0.0], [0.0, -0.013541, 8.460577]], "positions": [[1.044748, 1.763244, 8.408936], [3.866248, 1.044715, 0.051641], [1.776752, 4.584744, 8.408936], [4.598252, 3.866215, 0.051641], [0.083104, -0.003385, 2.115144], [2.738396, 2.818115, 2.115144], [1.776752, 1.037945, 4.28193], [4.598252, 1.770014, 4.178648], [1.044748, 3.859445, 4.28193], [3.866248, 4.591514, 4.178648], [5.559896, -0.010156, 6.345433], [2.904604, 2.811344, 6.345433], [-0.0, -0.0, -0.0], [2.8215, 2.8215, 0.0], [0.0, -0.00677, 4.230289], [2.8215, 2.81473, 4.230289], [2.802171, -0.003385, 2.115144], [0.019329, 2.818115, 2.115144], [2.840829, -0.010156, 6.345433], [-0.019329, 2.811344, 6.345433]]}}, {"material": "KTaO₃", "is_an_ordered_model_of_an_alloy": false, "strains_along_the_cell_vectors_in_the_plane_percent": [0.0, 0.0], "principal_strains_in_the_plane_percent": [0.0, 0.0], "strain_along_the_growth_percent": -0.0, "mean_bonds_A": {"Ta–O": 1.995}, "mean_B_O_B_angles_degrees": {"in the plane": 180.0, "across the plane": 180.0}, "electronic_permittivity_r2scan": 4.91, "share_of_exact_exchange": 0.204, "orbitals_of_the_edges_r2scan": {"valence": {"O 2p": 1.0}, "conduction": {"Ta 5d": 1.0}}, "gap_eV": {"r²SCAN": 2.626, "HSE06": 3.579, "dielectric-dependent hybrid": 3.922, "that hybrid with spin–orbit coupling": 3.775}, "structure_before_relaxing_A": {"symbols": ["O", "O", "O", "O", "O", "O", "O", "O", "O", "O", "O", "O", "Ta", "Ta", "Ta", "Ta", "K", "K", "K", "K"], "cell": [[5.643, 0.0, 0.0], [0.0, 5.643, 0.0], [0.0, 0.0, 7.98]], "positions": [[1.269675, 1.551825, -0.19951], [4.091175, 1.269675, 0.19951], [1.551825, 4.373325, -0.19951], [4.373325, 4.091175, 0.19951], [0.282136, 0.0, 1.995], [2.539364, 2.8215, 1.995], [1.269675, 1.551825, 4.18951], [4.091175, 1.269675, 3.79049], [1.551825, 4.373325, 4.18951], [4.373325, 4.091175, 3.79049], [-0.282136, 0.0, 5.985], [3.103636, 2.8215, 5.985], [0.0, 0.0, 0.0], [2.8215, 2.8215, 0.0], [0.0, 0.0, 3.99], [2.8215, 2.8215, 3.99], [2.8215, 0.0, 1.995], [0.0, 2.8215, 1.995], [2.8215, 0.0, 5.985], [0.0, 2.8215, 5.985]]}, "structure_after_relaxing_A": {"symbols": ["O", "O", "O", "O", "O", "O", "O", "O", "O", "O", "O", "O", "Ta", "Ta", "Ta", "Ta", "K", "K", "K", "K"], "cell": [[5.643, 0.0, 0.0], [0.0, 5.643, 0.0], [0.0, 0.0, 7.979833]], "positions": [[1.410542, 1.410984, 7.979311], [4.232042, 1.410516, 0.000522], [1.410958, 4.232484, 7.979311], [4.232458, 4.232016, 0.000522], [0.000791, -5.2e-05, 1.994958], [2.820709, 2.821448, 1.994958], [1.410542, 1.410984, 3.990439], [4.232042, 1.410516, 3.989395], [1.410958, 4.232484, 3.990439], [4.232458, 4.232016, 3.989395], [5.642209, 5.2e-05, 5.984875], [2.822291, 2.821552, 5.984875], [0.0, -0.0, 0.0], [2.8215, 2.8215, 0.0], [0.0, -0.0, 3.989917], [2.8215, 2.8215, 3.989917], [2.821659, -0.000217, 1.994958], [-0.000159, 2.821283, 1.994958], [2.821341, 0.000217, 5.984875], [0.000159, 2.821717, 5.984875]]}}], "superlattice": {"thicknesses_A": {"KTaO₃": 21.9, "SrZrO₃": 27.5}, "atoms_held": [1, 3, 6, 8, 11, 14, 17, 20, 23, 26, 29, 31, 34, 36, 39, 42, 45, 48, 51, 53, 56, 59, 63, 66, 70, 73, 76, 79, 82, 85, 89, 92, 95, 98, 102, 105, 108, 111, 115, 118], "structure_before_relaxing_A": {"symbols": ["O", "O", "O", "O", "O", "O", "O", "O", "O", "O", "O", "O", "O", "O", "O", "O", "O", "O", "O", "O", "O", "O", "O", "O", "O", "O", "O", "O", "O", "O", "O", "O", "O", "Ta", "Ta", "Ta", "Ta", "Ta", "Ta", "Ta", "Ta", "Ta", "Ta", "Ta", "K", "K", "K", "K", "K", "K", "K", "K", "K", "K", "K", "O", "O", "O", "O", "O", "O", "O", "O", "O", "O", "O", "O", "O", "O", "O", "O", "O", "O", "O", "O", "O", "O", "O", "O", "O", "O", "O", "O", "O", "O", "O", "O", "O", "O", "O", "O", "O", "O", "O", "Zr", "Zr", "Zr", "Zr", "Zr", "Zr", "Zr", "Zr", "Zr", "Zr", "Zr", "Zr", "Zr", "Sr", "Sr", "Sr", "Sr", "Sr", "Sr", "Sr", "Sr", "Sr", "Sr", "Sr", "Sr", "Sr"], "cell": [[5.643, 0.0, 0.0], [0.0, 5.643, 0.0], [0.0, -0.044008, 49.441416]], "positions": [[1.410542, 1.366976, 49.440894], [1.410542, 1.410984, 7.979311], [1.410542, 1.410984, 15.959144], [4.232042, 1.410516, 7.980355], [4.232042, 1.410516, 15.960188], [1.410958, 4.188476, 49.440894], [1.410958, 4.232484, 7.979311], [1.410958, 4.232484, 15.959144], [4.232458, 4.232016, 7.980355], [4.232458, 4.232016, 15.960188], [0.000791, -5.2e-05, 1.994958], [0.000791, -5.2e-05, 9.974791], [0.000791, -5.2e-05, 17.954624], [2.820709, 2.821448, 1.994958], [2.820709, 2.821448, 9.974791], [2.820709, 2.821448, 17.954624], [1.410542, 1.410984, 3.990439], [1.410542, 1.410984, 11.970272], [1.410542, 1.410984, 19.950105], [4.232042, 1.410516, 3.989395], [4.232042, 1.410516, 11.969228], [4.232042, 1.410516, 19.949061], [1.410958, 4.232484, 3.990439], [1.410958, 4.232484, 11.970272], [1.410958, 4.232484, 19.950105], [4.232458, 4.232016, 3.989395], [4.232458, 4.232016, 11.969228], [4.232458, 4.232016, 19.949061], [5.642209, 5.2e-05, 5.984875], [5.642209, 5.2e-05, 13.964708], [2.822291, 2.821552, 5.984875], [2.822291, 2.821552, 13.964708], [2.822291, 2.821552, 21.944541], [-0.0, -0.0, -0.0], [-0.0, -0.0, 7.979833], [-0.0, -0.0, 15.959666], [2.8215, 2.8215, 7.979833], [2.8215, 2.8215, 15.959666], [-0.0, -0.0, 3.989917], [-0.0, -0.0, 11.96975], [-0.0, -0.0, 19.949583], [2.8215, 2.8215, 3.989917], [2.8215, 2.8215, 11.96975], [2.8215, 2.8215, 19.949583], [2.821659, -0.000217, 1.994958], [2.821659, -0.000217, 9.974791], [2.821659, -0.000217, 17.954624], [5.642841, 2.821283, 1.994958], [5.642841, 2.821283, 9.974791], [5.642841, 2.821283, 17.954624], [2.821341, 0.000217, 5.984875], [2.821341, 0.000217, 13.964708], [0.000159, 2.821717, 5.984875], [0.000159, 2.821717, 13.964708], [0.000159, 2.821717, 21.944541], [1.044748, 1.7734, 24.008044], [1.044748, 1.759859, 32.468621], [1.044748, 1.746318, 40.929198], [3.866248, 1.04133, 24.111326], [3.866248, 1.027789, 32.571903], [3.866248, 1.014248, 41.03248], [3.866248, 1.044715, 0.051641], [1.776752, 4.5949, 24.008044], [1.776752, 4.581359, 32.468621], [1.776752, 4.567818, 40.929198], [4.598252, 3.86283, 24.111326], [4.598252, 3.849289, 32.571903], [4.598252, 3.835748, 41.03248], [4.598252, 3.866215, 0.051641], [0.083104, -0.00677, 26.174829], [0.083104, -0.020311, 34.635406], [0.083104, -0.033852, 43.095983], [2.738396, 2.81473, 26.174829], [2.738396, 2.801189, 34.635406], [2.738396, 2.787648, 43.095983], [1.776752, 1.03456, 28.341615], [1.776752, 1.021019, 36.802192], [1.776752, 1.007478, 45.262769], [4.598252, 1.766629, 28.238333], [4.598252, 1.753088, 36.69891], [4.598252, 1.739547, 45.159487], [1.044748, 3.85606, 28.341615], [1.044748, 3.842519, 36.802192], [1.044748, 3.828978, 45.262769], [3.866248, 4.588129, 28.238333], [3.866248, 4.574588, 36.69891], [3.866248, 4.561047, 45.159487], [5.559896, -0.0, 21.944541], [5.559896, -0.013541, 30.405118], [5.559896, -0.027082, 38.865695], [5.559896, -0.040623, 47.326272], [2.904604, 2.807959, 30.405118], [2.904604, 2.794418, 38.865695], [2.904604, 2.780877, 47.326272], [-0.0, -0.003385, 24.059685], [-0.0, -0.016926, 32.520262], [-0.0, -0.030467, 40.980839], [2.8215, 2.818115, 24.059685], [2.8215, 2.804574, 32.520262], [2.8215, 2.791033, 40.980839], [2.8215, 2.8215, -0.0], [-0.0, -0.010155, 28.289974], [-0.0, -0.023696, 36.750551], [-0.0, -0.037237, 45.211128], [2.8215, 2.811345, 28.289974], [2.8215, 2.797804, 36.750551], [2.8215, 2.784263, 45.211128], [2.802171, -0.00677, 26.174829], [2.802171, -0.020311, 34.635406], [2.802171, -0.033852, 43.095983], [0.019329, 2.81473, 26.174829], [0.019329, 2.801189, 34.635406], [0.019329, 2.787648, 43.095983], [2.840829, -0.0, 21.944541], [2.840829, -0.013541, 30.405118], [2.840829, -0.027082, 38.865695], [2.840829, -0.040623, 47.326272], [5.623671, 2.807959, 30.405118], [5.623671, 2.794418, 38.865695], [5.623671, 2.780877, 47.326272]]}, "structure_after_relaxing_A": {"symbols": ["O", "O", "O", "O", "O", "O", "O", "O", "O", "O", "O", "O", "O", "O", "O", "O", "O", "O", "O", "O", "O", "O", "O", "O", "O", "O", "O", "O", "O", "O", "O", "O", "O", "Ta", "Ta", "Ta", "Ta", "Ta", "Ta", "Ta", "Ta", "Ta", "Ta", "Ta", "K", "K", "K", "K", "K", "K", "K", "K", "K", "K", "K", "O", "O", "O", "O", "O", "O", "O", "O", "O", "O", "O", "O", "O", "O", "O", "O", "O", "O", "O", "O", "O", "O", "O", "O", "O", "O", "O", "O", "O", "O", "O", "O", "O", "O", "O", "O", "O", "O", "O", "Zr", "Zr", "Zr", "Zr", "Zr", "Zr", "Zr", "Zr", "Zr", "Zr", "Zr", "Zr", "Zr", "Sr", "Sr", "Sr", "Sr", "Sr", "Sr", "Sr", "Sr", "Sr", "Sr", "Sr", "Sr", "Sr"], "cell": [[5.643, 0.0, 0.0], [0.0, 5.643, 0.0], [0.0, -0.044008, 49.441416]], "positions": [[1.197036, 1.501143, 49.244653], [1.410542, 1.410984, 7.979311], [1.409185, 1.411419, 15.957803], [4.232042, 1.410516, 7.980355], [4.231658, 1.410974, 15.959804], [1.543462, 4.399838, 49.239972], [1.410958, 4.232484, 7.979311], [1.409946, 4.232296, 15.956408], [4.232458, 4.232016, 7.980355], [4.232184, 4.231459, 15.960103], [0.011348, -0.000313, 1.949171], [0.000791, -5.2e-05, 9.974791], [0.001974, -0.001479, 17.949608], [2.812157, 2.821895, 2.03893], [2.820709, 2.821448, 9.974791], [2.815088, 2.822227, 17.949554], [1.409115, 1.40379, 3.992874], [1.410542, 1.410984, 11.970272], [1.442914, 1.375729, 19.979682], [4.239867, 1.409441, 3.985964], [4.232042, 1.410516, 11.969228], [4.22672, 1.408109, 19.952922], [1.403239, 4.234552, 3.992855], [1.410958, 4.232484, 11.970272], [1.412402, 4.236846, 19.970991], [4.234251, 4.240394, 3.985986], [4.232458, 4.232016, 11.969228], [4.193553, 4.268146, 19.96872], [5.641138, 0.000654, 5.979118], [5.642209, 5.2e-05, 13.964708], [2.82331, 2.821846, 5.995965], [2.822291, 2.821552, 13.964708], [2.83187, 2.811947, 21.902982], [-0.005754, 0.001526, -0.03564], [0.0, 0.0, 7.979833], [0.00017, 1.7e-05, 15.956674], [2.8215, 2.8215, 7.979833], [2.821215, 2.821704, 15.956533], [-0.001, 0.003073, 3.995711], [0.0, 0.0, 11.96975], [0.003084, 0.002742, 19.958648], [2.818828, 2.824785, 3.981099], [2.8215, 2.8215, 11.96975], [2.826372, 2.824172, 19.958502], [2.820299, 0.00186, 1.99922], [2.821659, -0.000217, 9.974791], [2.821492, 0.000442, 17.929591], [5.640492, 2.823938, 1.998985], [5.642841, 2.821283, 9.974791], [5.64331, 2.822052, 17.946306], [2.821429, 0.000369, 5.986396], [2.821341, 0.000217, 13.964708], [-0.000757, 2.822175, 5.98639], [0.000159, 2.821717, 13.964708], [0.000967, 2.827184, 22.012104], [1.098159, 1.718193, 24.188634], [1.044748, 1.759859, 32.468621], [1.045666, 1.745236, 40.933545], [3.880727, 1.057951, 24.019331], [3.866248, 1.027789, 32.571903], [3.866101, 1.013768, 41.02814], [4.088374, 1.191306, -0.157219], [1.763038, 4.583253, 23.973729], [1.776752, 4.581359, 32.468621], [1.776168, 4.567891, 40.931957], [4.531441, 3.927959, 24.235437], [4.598252, 3.849289, 32.571903], [4.600018, 3.834963, 41.026363], [4.449328, 4.08949, -0.161309], [0.055092, -0.015087, 26.188244], [0.083104, -0.020311, 34.635406], [0.066838, -0.033712, 43.097475], [2.771508, 2.814586, 26.188261], [2.738396, 2.801189, 34.635406], [2.752507, 2.794532, 43.088799], [1.776786, 1.038255, 28.329794], [1.776752, 1.021019, 36.802192], [1.780135, 1.000572, 45.237699], [4.601272, 1.770551, 28.268518], [4.598252, 1.753088, 36.69891], [4.600124, 1.738268, 45.17042], [1.048582, 3.860794, 28.351396], [1.044748, 3.842519, 36.802192], [1.038218, 3.824688, 45.242587], [3.863128, 4.594989, 28.249584], [3.866248, 4.574588, 36.69891], [3.866207, 4.56268, 45.174909], [5.619026, -0.000444, 21.903017], [5.56693, -0.014859, 30.410737], [5.559896, -0.027082, 38.865695], [5.601524, -0.037565, 47.336571], [2.899161, 2.806186, 30.410736], [2.904604, 2.794418, 38.865695], [2.864983, 2.779327, 47.294705], [0.002904, -0.002084, 24.09178], [0.0, -0.016926, 32.520262], [-0.000625, -0.030923, 40.978125], [2.818615, 2.82017, 24.091759], [2.8215, 2.804574, 32.520262], [2.822629, 2.791169, 40.976272], [2.81879, 2.824051, -0.044879], [-0.000474, -0.007466, 28.298362], [0.0, -0.023696, 36.750551], [0.001425, -0.037495, 45.20774], [2.824542, 2.814824, 28.298352], [2.8215, 2.797804, 36.750551], [2.818935, 2.784053, 45.200156], [2.813525, -0.001789, 26.1488], [2.802171, -0.020311, 34.635406], [2.807464, -0.038159, 43.091575], [0.014266, 2.822528, 26.208826], [0.019329, 2.801189, 34.635406], [0.014526, 2.78349, 43.091083], [2.828578, 0.008523, 21.973586], [2.837951, -0.009401, 30.402509], [2.840829, -0.027082, 38.865695], [2.82657, -0.041473, 47.318948], [5.626932, 2.81191, 30.41146], [5.623671, 2.794418, 38.865695], [5.631028, 2.780388, 47.319429]]}}, "run_times": ["r²SCAN relaxation of a strained layer in the DFT code, 4 runs (20 atoms): 20 to 57 s each on 16 vCPUs (AMD EPYC, Intel Xeon).", "r²SCAN bands and permittivity of a strained layer in the DFT code, 2 runs (20 atoms): 50 to 112 s each on 16 vCPUs (AMD EPYC, Intel Xeon).", "r²SCAN, HSE06, dielectric-dependent hybrid and spin–orbit levels of a strained layer in the DFT code, 2 runs (20 atoms): 105 to 118 s each on 16 vCPUs (AMD EPYC).", "r²SCAN relaxation of the superlattice (120 atoms): 256 s on 16 vCPUs (Intel Xeon)."]}